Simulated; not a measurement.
{"formula": "Na5AgF6", "space_group": "C2/m", "property": "relaxed structure and formation energy", "method": {"name": "r²SCAN", "program": "dft", "known_error": "On oxides and halides in our tests, it missed measured formation enthalpies by 0.07 eV per atom and volumes by 1% on average. Its competing phases and elements may have used any of our builds. Put on one zero, their energies agreed within 0.13 meV per atom in nine of ten, but about one magnetic run in fifty ended in another state."}, "notes": ["A learned potential took the relaxation's first steps, and DFT finished it. No distortion of lower symmetry was looked for, except any that an order of spins or orbitals brings, so the crystal may be unstable against one.", "The hull is built from a list of measured and predicted phases of these elements, in the same method. Most of those were relaxed by a learned potential and then loosely by DFT, which in a few left the potential's cell as it was.", "In our tests the cohesive energies of 22 transition metals missed by 0.4 eV per atom on average, and a compound carries its elements' errors in proportion.", "A label such as Na1 counts that element's sites, in the structure's order.", "The formation energy is relative to bcc Na, fcc Ag and F₂ molecules.", "Our list of phases has no other structure of this formula, so none was compared.", "r²SCAN puts Cu's and Ag's filled d levels too high, so such a compound's gap is typically 1 to 2 eV too narrow, and can close."], "values": {"formation_energy_eV_per_atom": -2.639, "energy_above_hull_meV_per_atom": 14, "cohesive_energy_eV_per_atom": 3.77, "band_gap_eV": 3.29, "gap_is_direct": false, "least_direct_gap_eV": 3.32, "density_g_per_cm3": 3.68, "volume_Å3_per_atom": 12.68, "magnetic_order": "none", "dimensions_of_bonding": 3, "is_polar": false, "nearest_neighbours_Å": {"Na–F": 2.23, "Ag–F": 2.42}, "neighbours": {"Na1": "6 F (2 at 2.23 and 4 at 2.34 Å) [NaF₆ octahedron, angles 85 to 95°]", "Na2": "6 F (2 at 2.26, 2 at 2.32 and 2 at 2.35 Å) [NaF₆ octahedron, angles 88 to 95°]", "Na3": "6 F (4 at 2.32 and 2 at 2.33 Å) [NaF₆ octahedron, angles 88 to 95°]", "Ag": "6 F (4 at 2.42 and 2 at 2.44 Å) [AgF₆ octahedron]", "F1": "5 Na (1 at 2.23, 2 at 2.32 and 2 at 2.33 Å) and 1 Ag at 2.44 Å", "F2": "5 Na at 2.26 to 2.35 Å and 1 Ag at 2.42 Å"}, "shortest_distances_of_other_pairs_Å": {"Na–Na": 3.24, "Na–Ag": 3.28}, "lowest_mixture_of_other_formulas": [{"formula": "NaF", "space_group": "Fm-3m", "share_of_atoms": 0.667, "formation_energy_eV_per_atom": -2.951, "structure_is_from": "the Materials Project"}, {"formula": "NaAgF2", "space_group": "P6_3/mmc", "share_of_atoms": 0.333, "formation_energy_eV_per_atom": -2.056, "structure_is_by_analogy": true}], "energy_above_that_mixture_meV_per_atom": 14}, "structure": {"cell": {"a": 5.722, "b": 9.891, "c": 5.711, "beta": 109.68}, "sites": [["Na", "2a", 0, 0, 0], ["Na", "4g", 0, 0.336, 0], ["Na", "4h", 0, 0.1669, 0.5], ["Ag", "2d", 0, 0.5, 0.5], ["F", "4i", 0.2383, 0, 0.7608], ["F", "8j", 0.24, 0.1741, 0.2431]], "relaxed_in": "r²SCAN", "before_relaxation": {"source": "a calculated one from the Alexandria database", "space_group": "C2/m", "cell": {"a": 5.861, "b": 10.065, "c": 5.853, "beta": 110.27}, "sites": [["Na", "2a", 0, 0, 0], ["Na", "4g", 0, 0.336, 0], ["Na", "4h", 0, 0.166, 0.5], ["Ag", "2d", 0, 0.5, 0.5], ["F", "4i", 0.2364, 0, 0.7637], ["F", "8j", 0.2423, 0.1733, 0.245]]}}, "notes_on_the_results": {"notes": ["Through their 6 F, Na1 and Na2 each share edges with 10 Na and 2 Ag, and corners with 4 Na (Na–F–Na 175°) and 2 Ag. Through its 6 F, Na3 shares edges with 9 Na and 3 Ag, and corners with 6 Na (Na–F–Na 175°). Through its 6 F, Ag shares edges with 12 Na, and corners with 6 Na.", "The relaxed crystal is itself among the listed phases, one from Alexandria.", "No moments survive from a start with parallel spins.", "The band gap is indirect, from the zone-boundary point k = (0, 1, 0) to Γ. The least direct gap lies at Γ. Here k is in the reciprocal axes of the conventional cell."]}, "run_times": {"relaxation_and_ground_state": ["The learned potential PET-MAD, first guess at the structure, which DFT may not use (12 atoms): 14 s on 4 vCPUs (AMD EPYC).", "r²SCAN single point, 2 runs (12 atoms): 12 s (294 k-points) and 24 s (63 k-points, spin-polarised) on 4 vCPUs (Intel Xeon).", "r²SCAN relaxation (12 atoms, 63 k-points, 5 steps): 9 s on 4 vCPUs (Intel Xeon).", "r²SCAN single point with band energies (12 atoms, 4×4×4 k-mesh, bands at 145 k-points): 10 s on 16 vCPUs (Intel Xeon).", "r²SCAN single point with band energies (12 atoms, 4×4×4 k-mesh, bands at 19 k-points): 14 s on 4 vCPUs (Intel Xeon).", "Together these used 7.5 vCPU-minutes."]}}